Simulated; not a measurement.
{"formula": "CsH2PO4", "space_group": "P2_1/m", "property": "relaxed structure and ground state", "method": {"name": "vdW-DF-cx", "program": "VASP 6.6.1", "in_general": "The crystal is relaxed with density functional theory in VASP, a plane-wave PAW code, using vdW-DF-cx, a nonlocal van der Waals functional, with spin. DFT starts from a learned potential's guess (PET-MAD or PET-OMat) where that lies near the starting structure, and from the starting structure too where the guess goes far. A few collinear magnetic orders are tried wherever a moment survives, and the relaxation keeps the starting symmetry unless such an order lowers it. All this is at 0 K, for perfectly ordered crystals, without zero-point energy, spin–orbit coupling or a Hubbard U. VASP gives the energies, forces and stresses, and our own optimiser moves the atoms and the cell, with the stress corrected for the finite cutoff.", "caveats": ["In the real crystal, the H of each of the shortest hydrogen bonds lies in one of two places at random. Here it lies midway between them."]}, "values": {"volume_Å3_per_atom": 14.38, "density_g_per_cm3": 3.32, "formation_energy_eV_per_atom": -1.886, "band_gap_eV": 5.48, "least_direct_gap_eV": 5.59, "magnetic_order": "none"}, "structure": {"cell": {"a": 4.919, "b": 6.267, "c": 7.875, "beta": 108.59}, "sites": [["Cs", "2e", 0.4749, 0.25, 0.7356], ["H", "2a", 0, 0, 0], ["H", "2e", 0.6729, 0.25, 0.3535], ["P", "2e", 0.0269, 0.25, 0.2349], ["O", "2e", 0.3495, 0.25, 0.3216], ["O", "2e", 0.8918, 0.25, 0.3934], ["O", "4f", 0.0883, 0.5461, 0.8782]], "relaxed_in": "vdW-DF-cx", "starting_structure": "a calculated one from the Materials Project", "before_relaxation": {"space_group": "P2_1/m", "cell": {"a": 4.949, "b": 6.589, "c": 8.039, "beta": 107.82}, "sites": [["Cs", "2e", 0.4494, 0.25, 0.7318], ["H", "2a", 0, 0, 0], ["H", "2e", 0.6723, 0.25, 0.345], ["P", "2e", 0.0316, 0.25, 0.2298], ["O", "2e", 0.3501, 0.25, 0.318], ["O", "2e", 0.8885, 0.25, 0.3828], ["O", "4f", 0.0796, 0.5555, 0.8802]]}}, "measured": ["Measured at an unlisted temperature, in space group P2_1: a = 4.883 Å, b = 6.372 Å, c = 7.906 Å and β = 107.73° (Itoh et al., Journal of the Physical Society of Japan 52, 2626, 1983; COD 1535907). That crystal had deuterium in place of hydrogen. The relaxed volume is 1.8% smaller. The relaxed crystal is more symmetric than the measured one: its cell's shape differs by strains of up to 1.5%, and its atoms are displaced by up to 0.22 Å."], "notes_on_the_results": {"notes": ["Relaxed CsH₂PO₄: space group P2_1/m, 16 atoms in the primitive cell, 14.38 Å³ per atom, 3.32 g/cm³", "Neighbours: Cs has 13 O at 3.11 to 3.87 Å. H1 has 2 O at 1.21 Å (180° apart). H2 has 1 O at 1.02 Å, and faces 1 O at 1.53 Å (O–H···O 172°). P has 4 O (1 at 1.51, 2 at 1.56 and 1 at 1.59 Å). O1 has 1 P at 1.51 Å and 3 Cs (1 at 3.12 and 2 at 3.32 Å). O2 has 1 H at 1.02 Å, 1 P at 1.59 Å and 4 Cs (1 at 3.25, 2 at 3.60 and 1 at 3.87 Å). O3 has 1 H at 1.21 Å, 1 P at 1.56 Å and 3 Cs (1 at 3.11, 1 at 3.37 and 1 at 3.41 Å). The shortest Cs–P distance is 3.86 Å.", "Formation energy: −1.886 eV per atom, from bcc Cs (space group Im-3m), H₂ molecules, black P (space group Cmce; measured enthalpies start from red P or else from white P, which lies higher) and O₂ molecules.", "Magnetism: no moments survive from a start with parallel spins.", "Band gap (vdW-DF-cx): 5.48 eV, indirect, from the zone-boundary point k = (0.5, 0, 0) to Γ. The least direct gap is 5.59 eV, at Γ. Here k is in the reciprocal axes of the conventional cell."]}, "run_times": {"this_calculation": ["The learned potential PET-MAD, first guess at the structure, which DFT may not use (16 atoms): 13 s on 4 vCPUs (Intel Xeon).", "VASP, vdW-DF-cx single point, 2 runs (16 atoms): 35 s (24 k-points, spin-polarised, light settings) and 64 s (90 k-points) on 32 vCPUs.", "The learned potential PET-OMat, finite-difference Hessian to precondition DFT's relaxation (16 atoms): 10 s on 4 vCPUs (Intel Xeon).", "VASP, vdW-DF-cx relaxation (16 atoms, 24 k-points, 4 steps): 2.2 min on 32 vCPUs (AMD EPYC).", "VASP, vdW-DF-cx single point with band energies (16 atoms, 54 k-points, bands at 130 k-points): 90 s on 32 vCPUs (AMD EPYC).", "Together these used 2.9 vCPU-hours."]}}